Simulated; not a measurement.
{"formula": "C18H16BrFO2", "space_group": "P1", "property": "spin–orbit splittings at the band edges", "method": {"name": "r²SCAN with spin–orbit coupling", "program": "dft", "known_error": "In our tests on 11 semiconductors with no atom heavier than tellurium, r²SCAN's split-off energies were typically 5% under the measured ones (in Carrier and Wei, arXiv:cond-mat/0403409), while its gaps are usually too narrow, and its spin splittings have had only one test against measurement (Sakano et al., arXiv:1205.3005)."}, "notes": ["The bands, and so the gap, were made self-consistent with spin–orbit coupling, with no atom moved.", "Coordinates of k are in the reciprocal axes of the conventional cell.", "The remaining notes are on the crystal's structure and ground state.", "In a crystal of molecules, the gap in r²SCAN+rVV10 was typically 35 to 45% narrower than by G₀W₀ in our tests."], "values": {"r²SCAN_gap_without_the_coupling_eV": 4.08, "r²SCAN_gap_with_the_coupling_eV": 4.07, "valence_top_at": "near k = (0.33, 0.5, 0.21)", "conduction_bottom_at": "zone-boundary point k = (0.5, 0, 0)", "valence_spin_splitting_meV": 1, "valence_spin_splitting_coefficient_α_eV_Å": "under 0.05", "conduction_spin_splitting_meV": 0, "conduction_spin_splitting_coefficient_α_eV_Å": "under 0.05"}, "structure": {"cell": {"a": 6.564, "b": 8.542, "c": 14.167, "alpha": 87.9, "beta": 82.8, "gamma": 77.88}, "sites": [["C", "1a", 0, 0, 0], ["C", "1a", 0.0084, 0.5023, 0.9761], ["C", "1a", 0.0692, 0.9632, 0.3661], ["C", "1a", 0.104, 0.4061, 0.322], ["C", "1a", 0.1425, 0.4392, 0.8139], ["C", "1a", 0.1783, 0.4515, 0.9076], ["C", "1a", 0.309, 0.7809, 0.5662], ["C", "1a", 0.399, 0.792, 0.6484], ["C", "1a", 0.426, 0.7045, 0.9985], ["C", "1a", 0.4389, 0.7247, 0.4841], ["C", "1a", 0.4853, 0.811, 0.1578], ["C", "1a", 0.5708, 0.4682, 0.0987], ["C", "1a", 0.5627, 0.7713, 0.0553], ["C", "1a", 0.6192, 0.5911, 0.0255], ["C", "1a", 0.6146, 0.7485, 0.6501], ["C", "1a", 0.624, 0.9842, 0.9341], ["C", "1a", 0.6559, 0.6813, 0.4831], ["C", "1a", 0.6665, 0.146, 0.5423], ["C", "1a", 0.6959, 0.2261, 0.1753], ["C", "1a", 0.6881, 0.2582, 0.4701], ["C", "1a", 0.6943, 0.8817, 0.0076], ["C", "1a", 0.7166, 0.527, 0.3253], ["C", "1a", 0.7416, 0.6928, 0.5673], ["C", "1a", 0.7404, 0.0936, 0.8939], ["C", "1a", 0.7732, 0.5245, 0.8574], ["C", "1a", 0.7916, 0.6289, 0.3922], ["C", "1a", 0.8036, 0.5395, 0.9519], ["C", "1a", 0.8111, 0.1124, 0.6079], ["C", "1a", 0.8558, 0.3368, 0.4615], ["C", "1a", 0.8834, 0.8908, 0.0402], ["C", "1a", 0.8922, 0.4474, 0.3796], ["C", "1a", 0.9182, 0.7435, 0.3455], ["C", "1a", 0.9286, 0.1018, 0.9269], ["C", "1a", 0.9414, 0.4748, 0.7877], ["C", "1a", 0.9769, 0.1919, 0.6009], ["C", "1a", 0.9994, 0.3032, 0.5284], ["H", "1a", 0.0369, 0.5107, 0.0493], ["H", "1a", 0.0184, 0.188, 0.8962], ["H", "1a", 0.0897, 0.167, 0.6521], ["H", "1a", 0.1002, 0.027, 0.4259], ["H", "1a", 0.1104, 0.4699, 0.2544], ["H", "1a", 0.13, 0.3637, 0.5235], ["H", "1a", 0.1449, 0.0073, 0.0271], ["H", "1a", 0.1512, 0.2772, 0.3101], ["H", "1a", 0.1409, 0.8164, 0.5655], ["H", "1a", 0.2135, 0.9084, 0.3228], ["H", "1a", 0.2789, 0.6842, 0.0348], ["H", "1a", 0.3361, 0.4208, 0.9274], ["H", "1a", 0.3689, 0.7136, 0.42], ["H", "1a", 0.3912, 0.7284, 0.1914], ["H", "1a", 0.4239, 0.7399, 0.9246], ["H", "1a", 0.4762, 0.9802, 0.9085], ["H", "1a", 0.5372, 0.0839, 0.5471], ["H", "1a", 0.5627, 0.5011, 0.3446], ["H", "1a", 0.6145, 0.8176, 0.1982], ["H", "1a", 0.59, 0.1634, 0.146], ["H", "1a", 0.5742, 0.2828, 0.4195], ["H", "1a", 0.6252, 0.2733, 0.245], ["H", "1a", 0.6158, 0.5501, 0.8368], ["H", "1a", 0.6827, 0.7576, 0.7149], ["H", "1a", 0.6833, 0.1732, 0.8372], ["H", "1a", 0.7593, 0.548, 0.2504], ["H", "1a", 0.7948, 0.0252, 0.6644], ["H", "1a", 0.8474, 0.1468, 0.1792], ["H", "1a", 0.91, 0.6581, 0.5681], ["H", "1a", 0.9376, 0.8146, 0.0989], ["H", "1a", 0.9145, 0.4624, 0.7148], ["H", "1a", 0.9694, 0.0438, 0.3214], ["O", "1a", 0.3976, 0.4691, 0.1406], ["O", "1a", 0.7385, 0.3542, 0.112], ["O", "1a", 0.96, 0.8432, 0.4076], ["O", "1a", 0.9762, 0.748, 0.2608], ["Br", "1a", 0.2214, 0.8659, 0.7613], ["Br", "1a", 0.3729, 0.3679, 0.7192], ["F", "1a", 0.2576, 0.4488, 0.3719], ["F", "1a", 0.3534, 0.9648, 0.161]], "relaxed_in": "r²SCAN+rVV10", "starting_structure": "a measured one from the Crystallography Open Database"}, "ground_state": {"method": "r²SCAN+rVV10", "program": "dft", "energy_above_hull_meV_per_atom": 222, "magnetic_order": "none"}, "notes_on_the_results": {"notes": ["Without the coupling, neither edge is a threefold level that lies clear of the other bands, so no split-off energy is given.", "Spins at the valence edge: the band's two branches lie 1.2 meV apart. The edge lies 0.197 Å⁻¹ from the zone-boundary point k = (0.5, 0.5, 0.5), where time reversal makes them meet, and under 1 meV higher than the band there. Near that point they have no splitting that is linear in k, or one with a coefficient under 0.05 eV Å. The fit gives about 0.007, which is too small to be resolved here.", "Spins at the conduction edge: the band's two branches lie within 1 meV of each other. Near the zone-boundary point k = (0.5, 0, 0) they have no splitting that is linear in k, or one with a coefficient under 0.05 eV Å.", "The remaining notes are on the crystal's structure and ground state.", "Its volume ends 5% smaller than in the measured structure from which it began. The calculation leaves out thermal and zero-point expansion."]}, "run_times": {"this_property": ["r²SCAN single point, 2 runs (76 atoms): 24 s (18 k-points) and 63 s (60 k-points) on 16 vCPUs (Intel Xeon).", "r²SCAN single point with band energies, 3 runs (76 atoms, 18 k-points): from 50 s (bands at 15 k-points) to 83 s (bands at 64 k-points) on 16 vCPUs (Intel Xeon), summing to 3.6 min.", "r²SCAN+SOC single point with band energies (76 atoms, 18 k-points, with a search for the band edges over many further k-points): 5.5 min on 16 vCPUs (Intel Xeon).", "Together these used 2.8 vCPU-hours."]}}